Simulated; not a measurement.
{"formula": "Ho3ScO6", "space_group": "R-3", "property": "elastic stiffness", "method": {"name": "r²SCAN, from the stresses under strains of about 1% with the atoms relaxed, at 0 K", "program": "our DFT code", "known_error": "In our tests of r²SCAN on semiconductors and insulators without moments, the bulk modulus was typically 6% from the measured one (167 crystals), and the shear modulus 4%, mostly too high (57)."}, "notes": ["The constants are the independent ones, in Voigt's notation, with x along a and y in the plane of a and b.", "The first three moduli are a polycrystal's, as Hill's means of Reuss's and Voigt's bounds, and they give the sound speeds and the Debye temperature. The hydrostatic bulk modulus is a single crystal's, in the limit of zero pressure. The minimum conductivity is Cahill's estimate of what vibrations alone would carry in the same solid fully disordered, at high temperature, and isn't the crystal's.", "An elastically stable crystal can still have unstable vibrations.", "With 4f held in the core, any softening from those electrons' order or their response to a strain is left out. In our tests on 19 such crystals of trivalent lanthanides, eight of them elements, the bulk modulus was typically 4% from the measured one.", "The remaining notes are on the crystal's structure and ground state.", "Ho is calculated as trivalent, with its 4f electrons held in the core, so their moment and levels are left out. Its PAW file is pslibrary's, regenerated with an added f projector that was set by agreement with VASP.", "The gap in r²SCAN is usually too narrow, but the 4f levels that are left out, above all Pr's and Tb's, can really lie inside a wide gap, and make the real one narrower still."], "values": {"bulk_modulus_GPa": 164, "shear_modulus_GPa": 71.1, "young_modulus_GPa": 186, "poisson_ratio": 0.31, "elastically_stable": true, "elastic_constants_GPa": {"C11": 278, "C12": 102, "C13": 126, "C33": 218, "C44": 68.0, "C14": -3.6, "C15": 9.2}, "density_g_per_cm3": 7.63, "hydrostatic_bulk_modulus_GPa": 164, "bulk_modulus_bounds_GPa": [164, 165], "shear_modulus_bounds_GPa": [69.2, 72.9], "universal_anisotropy_index": 0.27, "bulk_over_shear_modulus": 2.31, "young_moduli_along_x_y_z_GPa": [199, 199, 134], "linear_compressibilities_along_x_y_z_per_TPa": [1.8, 1.8, 2.51], "longitudinal_sound_speed_km_per_s": 5.83, "transverse_sound_speed_km_per_s": 3.05, "mean_sound_speed_km_per_s": 3.41, "debye_temperature_K": 423, "minimum_lattice_thermal_conductivity_W_per_m_K": 1.2}, "structure": {"cell": {"a": 9.386, "c": 10.886}, "sites": [["Ho", "18f", 0.0412, 0.2669, 0.2057], ["Sc", "3a", 0, 0, 0], ["Sc", "3b", 0, 0, 0.5], ["O", "18f", 0.027, 0.2102, 0.4032], ["O", "18f", 0.0279, 0.1859, 0.8788]], "relaxed_in": "r²SCAN", "starting_structure": "a calculated one from the Materials Project"}, "ground_state": {"method": "r²SCAN", "program": "our DFT code", "energy_above_hull_meV_per_atom": 0, "magnetic_order_without_4f_moments": "none"}, "run_times": {"this_property": ["Our DFT code, r²SCAN relaxation in a fixed cell for the elastic constants, 3 runs (20 atoms, 81 k-points): from 31 s to 85 s (both of those: 4 steps) on 4 vCPUs, summing to 3.0 min.", "Our DFT code, r²SCAN relaxation in a fixed cell for the elastic constants (20 atoms, 81 k-points, 4 steps): 4 s on one H100 GPU.", "Our DFT code, r²SCAN relaxation in a fixed cell for the elastic constants (20 atoms, 81 k-points, 4 steps): 19 s on 16 vCPUs (AMD EPYC).", "Together these used 17 vCPU-minutes and 4 s of an H100."]}}